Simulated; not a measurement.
{"formula": "Li6Ho(BO3)3", "space_group": "P2_1/c", "property": "point defect", "of": {"defect": "Gd on Ho's site"}, "method": {"name": "r²SCAN supercell at one k-point, searched from several starting structures in PBEsol, relaxed in VASP, given its energies by single points in our DFT code, corrected for its size, and set against HSE06's band edges, with the 4f electrons of Gd held in the core, as many as Gd³⁺ has, but only in VASP", "program": "VASP 6.6.1 for the supercells' structures, with our DFT code for their energies, our DFT code for the band edges and the permittivity, and pydefect 0.10.1 for the correction", "known_error": "This sort of defect wasn't checked systematically, but donors' levels deeper than 0.1 eV were 0.4 eV from measured ones on average, and anion vacancies' 0.6 eV; any level at which the 4f shell of Gd gains or loses an electron is missing, and so is any charge that needs one; formation energies were 0.5 eV off for Schottky and Frenkel pairs, nearly all in halides, and a like calculation of neutral oxygen vacancies was 0.8 eV off. All those tests but the oxygen vacancies' had VASP's energies for the supercells, and not our DFT code's. The cells weren't relaxed again in our DFT code, which would usually change the energies only slightly."}, "notes": ["Charges from +2 to −2 were calculated, in a supercell of 228 atoms whose images lie 10.9 Å apart. There, at one mean-value k-point, away from Γ, VASP relaxed 15 defect structures with PBEsol, and then, with r²SCAN, the best at each charge that the defect held. A relaxation stops, often at its first step in the second functional, once it is predicted to gain under 4 meV more in the first or 8 meV in the second, and that gain is counted. One that runs out of steps may have up to 50 meV left. The size correction (after Kumagai and Oba) uses a static permittivity of 6.9 to 9.0 by axis.", "Aligned by the mean electrostatic potential, HSE06's valence-band top lies 0.84 eV below r²SCAN's, and its conduction-band bottom 0.33 eV above r²SCAN's, whose gap is 5.42 eV with the supercell's settings. The 4f electrons of Ho are held in the core, so any band edge, level or trapping that they would bring is left out. Unless it is said below, a deep level stays put while those edges move, so its depth changes by that edge's shift.", "O₂ is taken as no richer than at 1000 K and 1 bar, and all else is at 0 K.", "An electron that might trap itself beside it wasn't sought. Only the nearest neighbours are listed, so longer bonds may be left out. HSE06 often makes so wide a gap too narrow, by a few tenths of an eV or, in the widest, by over 2 eV, so levels may lie further from one edge or both than is given, and one just inside the true gap may be missed. The edges' error also passes into the formation energies of charged states, and of those with a shallow or localised carrier.", "The remaining notes are on the crystal's structure and ground state.", "Ho is calculated as trivalent, with its 4f electrons held in the core, so their moment and levels are left out. Its PAW file is pslibrary's, regenerated with an added f projector that was set by agreement with VASP.", "The gap in r²SCAN is usually too narrow, but the 4f levels that are left out, above all Pr's and Tb's, can really lie inside a wide gap, and make the real one narrower still."], "caution": "Some of these results are doubtful; see the notes after them.", "structure": {"cell": {"a": 7.144, "b": 16.285, "c": 6.611, "beta": 105.28}, "sites": [["Li", "4e", 0.0459, 0.03, 0.1705], ["Li", "4e", 0.0609, 0.7049, 0.0457], ["Li", "4e", 0.1936, 0.5347, 0.0557], ["Li", "4e", 0.2154, 0.2058, 0.8657], ["Li", "4e", 0.3643, 0.0531, 0.9166], ["Li", "4e", 0.4291, 0.0037, 0.3236], ["Ho", "4e", 0.4194, 0.6903, 0.8475], ["B", "4e", 0.0599, 0.6155, 0.6892], ["B", "4e", 0.2147, 0.1213, 0.5001], ["B", "4e", 0.4145, 0.6354, 0.3381], ["O", "4e", 0.0363, 0.0884, 0.4141], ["O", "4e", 0.0782, 0.6987, 0.7292], ["O", "4e", 0.1076, 0.0788, 0.9241], ["O", "4e", 0.2237, 0.5685, 0.7711], ["O", "4e", 0.2409, 0.2032, 0.5581], ["O", "4e", 0.3526, 0.6854, 0.1648], ["O", "4e", 0.3818, 0.0744, 0.5401], ["O", "4e", 0.4104, 0.5525, 0.3238], ["O", "4e", 0.491, 0.674, 0.5289]], "relaxed_in": "r²SCAN", "starting_structure": "a measured one from the Crystallography Open Database"}, "values": {"host_band_gap_eV": 6.59, "stable_charges": [0], "transition_levels": [], "formation_energy_with_fermi_level_at_valence_band_top_eV": {"0": 0.1}, "formation_energy_with_fermi_level_in_mid_gap_eV": 0.1, "growth_for_these_energies": {"favours_the_defect": "most", "chemical_potentials_from_elements_at_0_K_eV": {"Gd": -2.37, "Ho": -2.82}, "in_equilibrium_with": ["solid HoBO₃ from the Materials Project", "solid Li₃BO₃ from the Materials Project", "solid Li₃Gd(BO₃)₂ from the Materials Project"]}}, "ground_state": {"method": "r²SCAN", "program": "our DFT code", "energy_above_hull_meV_per_atom": 2, "magnetic_order_without_4f_moments": "none"}, "notes_on_the_results": {"notes": ["The formation energies and levels are from single points in our DFT code with r²SCAN, at the same k-point, on the structures that VASP relaxed: the perfect cell's and the defect's at a charge of 0. The elements' energies are our DFT code's too, as the chemical potentials are. The structures, the spins, the orbitals that decide which states count, the trapped hole's binding and the relaxation that follows a capture are VASP's. So are r²SCAN's own gap and band edges above, and the energy by which the perfect crystal traps a carrier, which therefore compares only roughly with the energies here. In our DFT code, Gd's seven 4f electrons are in the valence, with their spins parallel to any others. Our DFT code holds the 4f electrons of Ho in the core too, with an f projector that was set by agreement with VASP.", "At a charge of 0, it has 8 O at 2.31 to 2.51 Å and 2 B at 2.81 Å, where Ho had 8 O at 2.27 to 2.50 Å and 2 B at 2.78 Å. At a charge of +1 the defect has the localised hole. It is shared by two O, which close from 2.38 to 2.18 Å and hold 54% and 32% of its orbital.", "These energies put the crystal 2 meV per atom above its competing phases of other formulas, which is within the functional's error, so it is taken as level with them, which narrows the chemical potentials' range or fixes them.", "The following capture's numbers are only for information, and aren't settled, since the energy of one of its two charges isn't. At a charge of +1 the defect can capture an electron from the conduction-band bottom, which frees 5.65 eV. The atoms then move, by 3.7 amu^½ Å in mass-weighted distance, and give 1.69 eV to phonons, so the emission peaks at 3.96 eV. Of that relaxation, 0.34 eV is the correction for the cell's size, mostly for the ions' polarisation beyond it. The motion and its forces are only those within the cell. By the forces that set off that motion, the phonons' mean energy is 87 meV, and so the Huang–Rhys factor is 19. That makes the band 0.90 eV wide at half its height in the cold, and 0.94 eV at 300 K. The two states' parabolas cross 2.3 eV up, which is the classical barrier to capture without light. Any error in HSE06's gap passes into these energies.", "In VASP the 4f electrons of Gd are held in the core, so any band edge, level or trapping that they would bring is left out.", "A hole traps itself beside it by 0.94 eV, and in the perfect crystal by 0.93 eV, both by VASP, so the defect hardly binds it, and the energy and levels at a charge of +1 aren't counted.", "These numbers aren't settled, and are only for information. With the Fermi level at the valence-band top, the formation energy came out at −0.84 eV at a charge of +1. A localised carrier's energy is from an orbital of the distorted cell without it, and moves with its band edge from r²SCAN to HSE06. Counted from the valence-band top, the runs put the level (+1/0) at 0.94 eV."]}, "run_times": {"this_property": ["Our DFT code, r²SCAN single point (76 atoms, 16 k-points): 13 s on 16 vCPUs (AMD EPYC).", "Our DFT code, HSE06 single point (76 atoms, 10 k-points): 3.0 min on 32 vCPUs (AMD EPYC).", "Our DFT code, r²SCAN single point with band energies (76 atoms, 24 k-points, bands at 4 k-points): 19 s on 16 vCPUs (AMD EPYC).", "Our DFT code, r²SCAN DFPT Γ-point phonons, permittivity and Born charges with their ground state (76 atoms, 16 k-points): 1.8 h on 16 vCPUs (AMD EPYC).", "pydefect, finite-size charge corrections, 20 runs: 3 to 10 s each on 4 vCPUs, summing to 1.7 min.", "Our DFT code, r²SCAN single point, 2 runs (228 atoms, 1 k-point): 34 s and 2.5 min (spin-polarised) on 16 vCPUs (Intel Xeon).", "Its runs, timed or not, include those on the perfect crystal, and any on an element, but not those behind its hull of competing phases."]}}